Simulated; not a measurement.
{"formula": "MgRu6As4", "space_group": "P-6m2", "property": "relaxed structure and formation energy", "method": {"name": "r²SCAN", "program": "dft", "known_error": "On compounds other than oxides and halides in our tests, it missed measured formation enthalpies by 0.06 eV per atom and volumes by 1.6% on average. Its competing phases and elements may have used any of our builds. Put on one zero, their energies agreed within 0.13 meV per atom in nine of ten, but about one magnetic run in fifty ended in another state."}, "notes": ["A learned potential took the relaxation's first steps, and DFT finished it. No distortion of lower symmetry was looked for, except any that an order of spins or orbitals brings, so the crystal may be unstable against one.", "The hull is built from a list of measured and predicted phases of these elements, in the same method. Most of those were relaxed by a learned potential and then loosely by DFT, which in a few left the potential's cell as it was.", "In our tests the cohesive energies of 22 transition metals missed by 0.4 eV per atom on average, and a compound carries its elements' errors in proportion.", "The states at the Fermi level are averaged over about 0.1 eV.", "A label such as Ru1 counts that element's sites, in the structure's order.", "The formation energy is relative to hcp Mg, hcp Ru and black As (not its usual form).", "Our list of phases has no other structure of this formula, so none was compared."], "values": {"formation_energy_eV_per_atom": -0.263, "energy_above_hull_meV_per_atom": 63, "cohesive_energy_eV_per_atom": 4.9, "band_gap_eV": 0.0, "states_at_fermi_level_per_eV_per_atom": 0.43, "unenhanced_sommerfeld_coefficient_mJ_per_K2_per_mol_of_atoms": 1.02, "density_g_per_cm3": 9.36, "volume_Å3_per_atom": 15.0, "magnetic_order": "none", "dimensions_of_bonding": 3, "is_polar": false, "nearest_neighbours_Å": {"Ru–As": 2.39, "Mg–As": 2.95}, "neighbours": {"Mg": "6 As at 2.95 Å and 6 Ru at 3.07 Å [MgAs₆ trigonal prism]", "Ru1": "5 As (4 at 2.53 and 1 at 2.56 Å) and 6 Ru (2 at 2.78 and 4 at 2.91 Å)", "Ru2": "4 As (2 at 2.39 and 2 at 2.50 Å), 6 Ru (4 at 2.91 and 2 at 2.95 Å) and 2 Mg at 3.07 Å [RuAs₄ tetrahedron, angles 94 to 114°]", "As1": "9 Ru (6 at 2.50 and 3 at 2.56 Å)", "As2": "6 Ru (2 at 2.39 and 4 at 2.53 Å) and 2 Mg at 2.95 Å"}, "shortest_distances_of_other_pairs_Å": {"Mg–Mg": 3.66}, "lowest_mixture_of_other_formulas": [{"formula": "RuAs2", "space_group": "Pnnm", "share_of_atoms": 0.455, "formation_energy_eV_per_atom": -0.451, "structure_is_from": "the Materials Project"}, {"formula": "Ru", "share_of_atoms": 0.394}, {"formula": "Mg3As2", "space_group": "Ia-3", "share_of_atoms": 0.151, "formation_energy_eV_per_atom": -0.794, "structure_is_from": "the Materials Project"}], "energy_above_that_mixture_meV_per_atom": 63}, "structure": {"cell": {"a": 7.212, "c": 3.665}, "sites": [["Mg", "1a", 0, 0, 0], ["Ru", "3j", 0.5382, 0.4618, 0], ["Ru", "3k", 0.1972, 0.8028, 0.5], ["As", "1c", "1/3", "2/3", 0], ["As", "3k", 0.8146, 0.1854, 0.5]], "relaxed_in": "r²SCAN", "before_relaxation": {"source": "a calculated one from the Alexandria database", "space_group": "P-6m2", "cell": {"a": 7.293, "c": 3.67}, "sites": [["Mg", "1a", 0, 0, 0], ["Ru", "3j", 0.5384, 0.4616, 0], ["Ru", "3k", 0.1961, 0.8039, 0.5], ["As", "1c", "1/3", "2/3", 0], ["As", "3k", 0.8139, 0.1861, 0.5]]}}, "notes_on_the_results": {"notes": ["Through its 6 As, Mg shares faces with 2 Mg, edges with 12 Ru, and corners with 12 Ru. Through its 5 As, Ru1 shares edges with 2 Mg and 8 Ru, and corners with 4 Mg and 12 Ru (Ru–As–Ru 120 to 133°). Through its 4 As, Ru2 shares edges with 2 Mg and 6 Ru, and corners with 14 Ru (Ru–As–Ru 94 to 140°).", "No lower state came from starting with parallel spins."]}, "run_times": {"relaxation_and_ground_state": ["The learned potential PET-MAD, first guess at the structure, which DFT may not use (11 atoms): 11 s on 4 vCPUs (AMD EPYC).", "r²SCAN single point, 5 runs (11 atoms): from 11 s (250 k-points, light settings) to 23 s (250 k-points, spin-polarised, light settings) on 4 vCPUs (Intel Xeon), summing to 92 s.", "r²SCAN relaxation (11 atoms, 270 k-points, 5 steps): 34 s on 4 vCPUs (Intel Xeon).", "r²SCAN relaxation (11 atoms, 686 k-points, 5 steps): 15 s on 16 vCPUs (AMD EPYC).", "r²SCAN single point with band energies (11 atoms, 396 k-points, bands at 132 k-points): 11 s on 16 vCPUs (AMD EPYC).", "Together these used 16 vCPU-minutes."]}}